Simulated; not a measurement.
{"formula": "Sr2TmBiO6", "space_group": "R-3", "property": "relaxed structure and formation energy", "method": {"name": "r²SCAN", "program": "our DFT code", "known_error": "On compounds of trivalent lanthanides with 4f in the core in our tests, it missed measured volumes by 1.5% and five formation enthalpies by 0.1 eV per atom on average. Its competing phases and elements may have used any of our builds. Put on one zero, their energies agreed within 0.13 meV per atom in nine of ten, but about one magnetic run in fifty ended in another state."}, "notes": ["A learned potential took the relaxation's first steps, and DFT finished it. No distortion of lower symmetry was looked for, except any that an order of spins or orbitals brings, so the crystal may be unstable against one.", "The values with spin–orbit coupling rest on a further run, with no atom moved. All the others leave it out. In our tests on four compounds of Pb, formation energies lay 0.12 eV per atom below measured enthalpies on average without the coupling, and 0.03 below with it.", "The hull is built from a list of measured and predicted phases of these elements, in the same method. Most of those were relaxed by a learned potential and then loosely by DFT, which in a few left the potential's cell as it was.", "Through its 9 O, Sr shares faces with 1 Tm and 1 Bi, edges with 6 Sr, 3 Tm and 3 Bi, and corners with 6 Sr. Through its 6 O, Tm shares faces with 2 Sr, edges with 6 Sr, and corners with 6 Bi. Through its 6 O, Bi shares faces with 2 Sr, edges with 6 Sr, and corners with 6 Tm.", "Tm is calculated as trivalent, with its 4f electrons held in the core, so their moment and levels are left out. Its PAW file is pslibrary's, regenerated with an added f projector that was set by agreement with VASP.", "Holding 4f in the core leaves false steps in formation energy from one lanthanide to the next. In our tests against measurement, and relative to La₂O₃, the sesquioxides in plain r²SCAN are bound too weakly by 0.4 eV for each Pr, 0.25 for Nd and 0.1 for Sm, and too strongly by up to 0.1 for Tb to Er and 0.2 for Tm. Gd's and Lu's, with 4f in the valence, are 0.15 and 0.2 too weak on that scale. The steps are smaller in alloys. The energy above the hull mostly cancels these steps. A frozen 4f shell overstates the lanthanides' contraction. In our r²SCAN tests against measured cells, insulators' volumes were typically 2% too large with Pr or Nd and 1 to 2% too small with Dy to Tm, against 0.5% too large with Y, La or Lu. Tm's empty 4f level may really lie below the conduction band, and narrow the gap.", "The gap in r²SCAN is usually too narrow, unless a real 4f level lies inside it.", "Its values with spin–orbit coupling are our DFT code's without it, plus the changes that VASP finds in r²SCAN, since our DFT code can't add it with our PAW files that hold 4f electrons in the core."], "structure": {"cell": {"a": 5.944, "c": 14.335}, "sites": [["Sr", "6c", 0, 0, 0.2538], ["Tm", "3a", 0, 0, 0], ["Bi", "3b", 0, 0, 0.5], ["O", "18f", 0.0112, 0.428, 0.2499]], "relaxed_in": "r²SCAN", "before_relaxation": {"source": "a calculated one from the Open Quantum Materials Database", "space_group": "R-3", "cell": {"a": 5.956, "c": 14.387}, "sites": [["Sr", "6c", 0, 0, 0.2551], ["Tm", "3a", 0, 0, 0], ["Bi", "3b", 0, 0, 0.5], ["O", "18f", 0.0107, 0.4243, 0.2505]]}}, "values": {"formation_energy_eV_per_atom": -2.699, "energy_above_hull_meV_per_atom": 13, "band_gap_eV": 2.87, "gap_is_direct": false, "least_direct_gap_eV": 2.98, "density_g_per_cm3": 7.37, "volume_Å3_per_atom": 14.62, "magnetic_order_without_4f_moments": "none", "formation_energy_with_spin_orbit_eV_per_atom": -2.658, "band_gap_with_spin_orbit_eV": 2.88, "least_direct_gap_with_spin_orbit_eV": 3.0, "dimensions_of_bonding": 3, "is_polar": false, "nearest_neighbours_Å": {"Bi–O": 2.09, "Tm–O": 2.19, "Sr–O": 2.51}, "neighbours": {"Sr": "9 O (3 at 2.51, 3 at 2.90 and 3 at 3.05 Å) [3 more O at 3.43 Å]", "Tm": "6 O at 2.19 Å [TmO₆ octahedron]", "Bi": "6 O at 2.09 Å [BiO₆ octahedron]", "O": "1 Bi at 2.09 Å, 1 Tm at 2.19 Å and 3 Sr (1 at 2.51, 1 at 2.90 and 1 at 3.05 Å)"}, "shortest_distances_of_other_pairs_Å": {"Sr–Bi": 3.53, "Sr–Tm": 3.62}, "lowest_mixture_of_other_formulas": [{"formula": "Sr4Bi2O9", "space_group": "P2_1/c", "share_of_atoms": 0.75, "formation_energy_eV_per_atom": -2.206, "structure_is_by_analogy": true}, {"formula": "Tm2O3", "space_group": "Ia-3", "share_of_atoms": 0.25, "formation_energy_eV_per_atom": -4.015, "structure_is_from": "the Materials Project"}], "energy_above_that_mixture_meV_per_atom": -41}, "notes_on_the_results": {"notes": ["The formation energy is relative to fcc Sr (ferromagnetic in r²SCAN, unlike the real metal; the moments lower that metal by about 8 meV per Sr atom), hcp Tm (taken without spin, though weak 5d moments would lower that metal by about 25 meV per atom in r²SCAN with 4f frozen), rhombohedral Bi and O₂ molecules.", "The crystal lies 13 meV per atom above another structure of this formula, one from the Materials Project in space group P2_1/c. That structure has a formation energy of −2.712 eV per atom and 14.6 Å³ per atom, and is listed with 20 atoms in its primitive cell. On its own mesh of k-points, that structure's gap is 2.8 eV in r²SCAN.", "No moments survive from a start with parallel spins.", "The band gap is indirect, from the zone-boundary point k = (0.5, 0, 0.5) to Γ. The least direct gap lies at the zone-boundary point k = (0, 0.5, 1). Here k is in the reciprocal axes of the conventional cell.", "In VASP's r²SCAN, the gap with spin–orbit coupling is 2.87 eV, against 2.86 eV without it."]}, "run_times": {"relaxation_and_ground_state": ["The learned potential PET-OMat, first guess at the structure, which DFT may not use (10 atoms): 10 s on 4 vCPUs (AMD EPYC).", "Our DFT code, r²SCAN single point, 2 runs (10 atoms): 11 s (4×4×4 k-mesh, spin-polarised) and 14 s (7×7×7 k-mesh) on 4 vCPUs (Intel Xeon).", "Our DFT code, r²SCAN relaxation (10 atoms, 4×4×4 k-mesh, 5 steps): 11 s on 4 vCPUs (Intel Xeon).", "Our DFT code, r²SCAN single point with band energies, 2 runs (10 atoms, 4×4×4 k-mesh): 10 s (bands at 47 k-points) and 14 s (bands at 81 k-points) on 4 vCPUs (Intel Xeon)."]}}